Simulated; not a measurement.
{"formula": "Ti4WIr3", "space_group": "I4/mmm", "property": "Mössbauer parameters", "of": {"nucleus": "193Ir"}, "method": {"name": "r²SCAN", "program": "dft", "known_error": "These runs use's own PAW data, which differ from the ground state's."}, "notes": ["Spin–orbit coupling is left out, which can move the gradients at and beside W and Ir. In our tests it moved some heavy elements' by next to nothing, and Bi's in Bi₂Se₃ by over half."], "structure": {"cell": {"a": 4.414, "c": 12.306}, "sites": [["Ti", "8g", 0, 0.5, 0.1243], ["W", "2a", 0, 0, 0], ["Ir", "2b", 0, 0, 0.5], ["Ir", "4e", 0, 0, 0.2524]], "relaxed_in": "r²SCAN", "starting_structure": "a calculated one from the Alexandria database"}, "values": {"sites": {"Ir1": {"isomer_shift_mm_per_s": 1.5, "quadrupole_splitting_mm_per_s": 2.31, "Vzz_1e21_V_per_m2": 15.0, "asymmetry": 0, "Vzz_axis": "along c"}, "Ir2": {"isomer_shift_mm_per_s": 1.32, "quadrupole_splitting_mm_per_s": -2.18, "Vzz_1e21_V_per_m2": -14.1, "asymmetry": 0, "Vzz_axis": "along c"}}, "mean_isomer_shift_mm_per_s": 1.38}, "ground_state": {"method": "r²SCAN", "program": "dft", "energy_above_hull_meV_per_atom": 0, "magnetic_order": "none"}, "notes_on_the_results": {"notes": ["The parameters are for atoms at rest. Velocities are for the γ ray of 73 keV. The splitting has the sign of eQVzz, for the ground level's tabulated quadrupole moment Q of +751 mb (Stone, IAEA, INDC(NDS)-0833, 2021). A site's number counts its element's sites in the structure's order.", "By Löwdin's projections in the DFT code, Ir1's d orbitals hold 7.89 electrons, and dxy + dx²−y² − (dxz + dyz)/2 − dz² is +0.02, with z along the axis of Vzz; Ir2's d orbitals hold 8.02 electrons, and dxy + dx²−y² − (dxz + dyz)/2 − dz² is +0.04, with z along the axis of Vzz. These counts move charge from anions to cations, so they compare only between sites with like neighbours, and to about 0.03 electron. A positive imbalance makes Vzz more positive, but uneven p orbitals, which aren't counted, often outweigh it.", "The isomer shift is against Ir metal, from the density at the nucleus by a straight line that is fitted to the measured shifts of 7 sites. So few sites make the known error itself unsure, and five of them are complex ions, which we calculated in salts of our own choice."]}, "run_times": {"this_property": ["r²SCAN single point with electric field gradients (8 atoms, 4,000 k-points): 1.7 min on 4 vCPUs (Intel Xeon).", "r²SCAN single point with electric field gradients on a coarser k-mesh as a check (8 atoms, 1,600 k-points): 19 s on 4 vCPUs (Intel Xeon).", "r²SCAN single point (8 atoms, 800 k-points): 17 s on 4 vCPUs (AMD EPYC).", "Together these used 9.3 vCPU-minutes."]}}